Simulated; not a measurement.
{"formula": "PbTiO3", "space_group": "Pm-3m", "property": "surface energy and band edges", "of": {"face": "(3 1 0)", "terminations": ["half a plane of O, with PbTiO at 0.62 Å beneath it as cut", "half a plane of O, with PbTiO at 0.62 Å beneath it as cut"]}, "method": {"name": "r²SCAN on a slab, with HSE06 for the band edges that are marked so", "program": "dft", "known_error": "In our tests on ten faces, ionisation energies were on average 0.4 eV off in HSE06 and 0.8 in r²SCAN, and up to 1.1 and 1.7 too low (MgO), and seven faces' affinities 0.3 and 0.4 eV off on average, and up to 0.9 and 1.2; the surface energy is untested."}, "notes": ["The cut leaves half of one plane on each side, and a face that ends in a whole plane can have very different values.", "The cut breaks 28.6 Pb–O (2.78 Å) and 8.2 Ti–O (1.97 Å) bonds per nm², for the two new faces together.", "The slab's two sides end in the same planes, but their atoms may lie differently, so its energy and stress are their means, and any pair of numbers has one for each.", "The slab is bare and stoichiometric. A learned potential (PET-OMat) chose its cut and starting positions, from which r²SCAN relaxed it, with its middle held. A reconstruction may have been missed.", "The remaining notes are on the crystal's structure and ground state.", "A real form can lie above another if it is made at high pressure or temperature. DFT can also misrank two forms, as r²SCAN puts rutile above anatase, and hcp Co above bcc.", "The gap in r²SCAN is typically 20 to 30% too narrow, by our tests."], "caution": "Some of these results are doubtful; see the notes after them.", "values": {"mean_surface_energy_J_per_m2": null, "ionisation_energy_eV": [5.43, 5.42], "electron_affinity_eV": [3.52, 3.5], "ionisation_energy_hse06_eV": [5.81, 5.78], "electron_affinity_hse06_eV": [3.08, 3.05], "mean_tensile_surface_stress_averaged_over_directions_N_per_m": 1.5, "outer_atoms_move_out_from_slab_middle_A": [{"O": -0.08}, {"O": 0.55}]}, "measured": ["Measured on PbTiO3 (P4mm): ionisation energy 6.9 eV (valence band maximum relative to vacuum)."], "structure": {"cell": {"a": 3.935}, "sites": [["Pb", "1a", 0, 0, 0], ["Ti", "1b", 0.5, 0.5, 0.5], ["O", "3c", 0, 0.5, 0.5]], "relaxed_in": "r²SCAN", "starting_structure": "a measured one from the Crystallography Open Database", "slab": {"atoms": 140, "thickness_A": 17.4, "surface_cell": {"a": 7.87, "b": 12.44, "gamma": 90.0}}}, "ground_state": {"method": "r²SCAN", "program": "dft", "energy_above_hull_meV_per_atom": 30, "magnetic_order": "none"}, "notes_on_the_results": {"notes": ["Relaxed in a learned potential, the crystal would itself distort in this face's cell. That may have lowered the surface energy by up to 0.11 J/m², so it isn't given as a value. The slab's free planes may have distorted too, so its other values are less sure.", "Relaxing moves Pb atoms by up to 1.9 Å, so the values are of a face that has rearranged, and may no longer end as it was cut.", "The surface energy isn't converged with thickness: a thinner slab gives 0.91 J/m².", "The values leave out spin–orbit coupling, which takes the crystal's gap from 1.92 to 1.88 eV, and can move both band edges.", "The remaining notes are on the crystal's structure and ground state.", "The crystal lies 30 meV per atom above another structure of this formula, a measured one (COD 2107521) in space group P4mm."]}, "run_times": {"this_property": ["The learned potential PET-OMat, first guess at the structure, which DFT may not use (5 atoms): 9 s on 4 vCPUs (AMD EPYC).", "The learned potential PET-OMat, screening and relaxations of candidate slabs, 3 runs (at most 128 atoms): from 62 s (1 face) to 4.7 min (7 faces) on 16 vCPUs, summing to 7.5 min.", "r²SCAN relaxation in a fixed cell, 6 runs (cell with vacuum): from 3.6 min (60 atoms, 6 k-points, 6 steps) to 78 min (140 atoms, 6 k-points, 32 steps) on 16 vCPUs (AMD EPYC), summing to 3.2 h.", "r²SCAN relaxation in a fixed cell (35 atoms, 9 k-points, cell with vacuum, 7 steps): 5.4 min on 4 vCPUs (Intel Xeon 6975P-C).", "r²SCAN relaxation in a fixed cell (90 atoms, 6 k-points, cell with vacuum, 11 steps): 42 s on one H100 GPU.", "r²SCAN single point, 13 runs: from 26 s (90 atoms, 2 k-points, cell with vacuum) to 24 min (140 atoms, 35 k-points, cell with vacuum) on 16 vCPUs (AMD EPYC), summing to 46 min.", "r²SCAN single point, 5 runs: from 3 s (10 atoms, 120 k-points) to 2.6 min (35 atoms, 12 k-points, cell with vacuum) on 4 vCPUs, summing to 3.5 min.", "r²SCAN single point with band energies, 4 runs (cell with vacuum): from 2.0 min (55 atoms, 12 k-points, bands at 22 k-points) to 23 min (140 atoms, 6 k-points, bands at 14 k-points) on 16 vCPUs (AMD EPYC), summing to 54 min.", "r²SCAN single point with band energies, 2 runs (5 atoms, bands at 1 k-point): 2 s (108 k-points) and 3 s (128 k-points) on 4 vCPUs (Intel Xeon).", "HSE06 single point, 4 runs: from 4 s (5 atoms, 128 k-points) to 75 min (60 atoms, 4 k-points, cell with vacuum) on 16 vCPUs, summing to 1.8 h.", "HSE06 single point (90 atoms, 2 k-points, cell with vacuum): 13 min on 32 vCPUs (AMD EPYC).", "Together these used 116 vCPU-hours and 42 s of an H100.", "These runs were for 4 cuts of its faces together."]}}